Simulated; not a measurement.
{"formula": "Sr2Mg3", "space_group": "Fdd2", "property": "optical response and colour of a metal", "method": {"name": "r²SCAN", "program": "dft", "known_error": "In our tests on 21 metals, its reflectance near 633 nm missed the measured one by 4 percentage points in the median, but by 19 to 28 in copper, TiN and AuAl₂, and in an earlier test by 38 in VN."}, "notes": ["The spectrum is that of independent particles, without local fields or spin–orbit coupling. The free electrons' damping isn't calculated, but taken as 0.1 eV. The transitions between bands are smeared by 0.1 eV, and their lifetimes, which would smooth peaks and dips, are left out.", "A reflectance is a flat surface's at normal incidence, and the colour is that of its mirror reflection in daylight. They and ε are means over polarisations. The film is free-standing and has that mean ε, and the sunlight is AM1.5G. The sphere is far smaller than the wavelength, and a value for a range is a mean over photon energy.", "The lowest plasmon is taken as the first energy at which ε₁ rises through zero with an ε₂ under 2, or under 5 if that zero is sharp. The strongest peak of energy loss can lie far higher. Over 8 eV ε₁ often grazes zero, so the plasmon can be many eV wide, and another zero could have counted. Its energy hasn't been tested against measurement."], "structure": {"cell": {"a": 11.391, "b": 18.467, "c": 6.738}, "sites": [["Sr", "16b", 0.0804, 0.2013, 0], ["Mg", "8a", 0, 0, 0.2213], ["Mg", "16b", 0.0793, 0.1233, 0.4986]], "relaxed_in": "r²SCAN", "starting_structure": "a calculated one from the Alexandria database"}, "values": {"unscreened_plasma_energy_of_free_electrons_eV": 3.31, "least_unscreened_plasma_energy_over_polarisations_eV": 2.77, "polarisation_of_plasmon_and_onset": "along b", "lowest_plasmon_eV": 9.02, "interband_onset_eV": null, "reflectance_percent": {"450 nm": 61, "550 nm": 73, "633 nm": 78, "650 nm": 79}, "permittivity_at_633_nm": {"ε1": -11, "ε2": 5.6}, "interband_ε2": {"0.5 eV": 102, "0.75 eV": 48, "1 eV": 28, "1.25 eV": 17, "1.5 eV": 11, "2 eV": 5.2, "3 eV": 3.5, "5 eV": 1.9}, "plasmonic_quality_−ε1/ε2_at_633_nm": 2.0, "colour_CIELAB": {"L*": 88, "a*": 1, "b*": 9, "C*": 9}, "sunlight_absorbed_by_an_opaque_piece_percent": 23, "daylight_through_a_10_nm_film_percent": 54, "width_of_hyperbolic_range_eV": 0.0, "absorption_of_a_small_sphere_in_water_um2_per_um3": {"400 to 700 nm": 44, "700 to 1350 nm": 3.7}, "mean_interband_ε2_from_800_to_2500_nm": 34}, "ground_state": {"method": "r²SCAN", "program": "dft", "energy_above_hull_meV_per_atom": 69, "magnetic_order": "none"}, "notes_on_the_results": {"notes": ["The free electrons' plasma energy is 3.31 eV (3.4 along a, 3.7 along b and 2.8 along c). The plasmon is given for light polarised along b, where the crystal conducts best. With the transitions between bands, the lowest plasmon lies at 9.02 eV, where that polarisation's ε₁ rises through zero and ε₂, with the free electrons' part, is 0.24.", "For light polarised along b, the ε₂ of the transitions between bands is already over 1 at 0.3 eV, the lowest energy that is looked at, so no onset is given. A clear window, in which it stays under 1 just above the plasmon, is looked for only where the plasmon lies under 5 eV.", "At 633 nm, depending on the polarisation, it reflects 83% along a, 76% along b and 77% along c, a contrast of 7 points.", "Between 0.5 and 5 eV, a small sphere of it in water absorbs with its most prominent peak at 4.12 eV, where its cross-section for each volume is 146 μm² per μm³ and ε is −2.3 + 2.2i. The sphere's plasmon needs ε₁ near −3.5 and a small ε₂."]}, "run_times": {"this_property": ["r²SCAN single point with independent-particle optics (10 atoms, 192 k-points, 48-point k-mesh for the optics, 166 bands, k·p interpolation between the k-points): 2.3 min on 4 vCPUs (AMD EPYC)."]}}